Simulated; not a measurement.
{"formula": "BaCuZn2", "space_group": "R-3m", "property": "optical response and colour of a metal", "method": {"name": "r²SCAN", "program": "dft", "known_error": "In our tests on 21 metals, its reflectance near 633 nm missed the measured one by 4 percentage points in the median, but by 19 to 28 in copper, TiN and AuAl₂, and in an earlier test by 38 in VN."}, "notes": ["The spectrum is that of independent particles, without local fields or spin–orbit coupling. The free electrons' damping isn't calculated, but taken as 0.1 eV. The transitions between bands are smeared by 0.1 eV, and their lifetimes, which would smooth peaks and dips, are left out.", "A reflectance is a flat surface's at normal incidence, and the colour is that of its mirror reflection in daylight. They and ε are means over polarisations. The film is free-standing and has that mean ε, and the sunlight is AM1.5G. The sphere is far smaller than the wavelength, and a value for a range is a mean over photon energy. The dip is the lowest clear local minimum from 390 to 750 nm, and its place is only rough.", "r²SCAN puts the filled d bands of Cu too high, so any transitions from them begin too low, in a true metal by some tenths of an eV.", "The lowest plasmon is taken as the first energy at which ε₁ rises through zero with an ε₂ under 2, or under 5 if that zero is sharp. The strongest peak of energy loss can lie far higher. Over 8 eV ε₁ often grazes zero, so the plasmon can be many eV wide, and another zero could have counted. Its energy hasn't been tested against measurement."], "caution": "The crystal's structure or ground state is in some doubt; see the notes after the results.", "values": {"unscreened_plasma_energy_of_free_electrons_eV": 5.17, "least_unscreened_plasma_energy_over_polarisations_eV": 2.99, "polarisation_of_plasmon_and_onset": "across c", "lowest_plasmon_eV": 9.49, "interband_onset_eV": null, "reflectance_percent": {"450 nm": 40, "550 nm": 67, "633 nm": 70, "650 nm": 70}, "permittivity_at_633_nm": {"ε1": -12, "ε2": 9.1}, "dip_in_reflectance": {"wavelength_nm": 420, "reflectance_percent": 27}, "interband_ε2": {"0.5 eV": 41, "0.75 eV": 36, "1 eV": 20, "1.25 eV": 16, "1.5 eV": 20, "2 eV": 8.0, "3 eV": 5.0, "5 eV": 4.0}, "plasmonic_quality_−ε1/ε2_at_633_nm": 1.3, "colour_CIELAB": {"L*": 85, "a*": -6, "b*": 24, "C*": 25}, "sunlight_absorbed_by_an_opaque_piece_percent": 35, "daylight_through_a_10_nm_film_percent": 50, "width_of_hyperbolic_range_eV": 0.0, "absorption_of_a_small_sphere_in_water_um2_per_um3": {"400 to 700 nm": 34, "700 to 1350 nm": 5.6}, "mean_interband_ε2_from_800_to_2500_nm": 25}, "structure": {"cell": {"a": 4.304, "c": 17.524}, "sites": [["Ba", "3a", 0, 0, 0], ["Cu", "3b", 0, 0, 0.5], ["Zn", "6c", 0, 0, 0.1893]], "relaxed_in": "r²SCAN", "starting_structure": "a calculated one from the Alexandria database"}, "ground_state": {"method": "r²SCAN", "program": "dft", "energy_above_hull_meV_per_atom": 17, "magnetic_order": "none"}, "notes_on_the_results": {"notes": ["The free electrons' plasma energy is 5.17 eV (6.0 across c and 3.0 along c). The plasmon is given for light polarised across c, where the crystal conducts best. That polarisation's ε₁ first rises through zero at 2.93 eV, but with an ε₂ of 3.9 that is too damped to count as a plasmon. With such a loss a zero counts only if its width is under a fifth of its energy, and this one's width is 0.83 eV. The lowest zero that is sharp, or has little loss, is the plasmon at 9.49 eV.", "Up to 8 eV, the mean ε₂ of the transitions between bands has a local peak of 11 at 3.5 eV. For light polarised across c, the ε₂ of the transitions between bands is already over 1 at 0.3 eV, the lowest energy that is looked at, so no onset is given. A clear window, in which it stays under 1 just above the plasmon, is looked for only where the plasmon lies under 5 eV.", "At 633 nm, by axis, ε is −16 + 8.6i across c and −2.7 + 10i along c. Depending on the polarisation, it reflects 81% across c and 49% along c, a contrast of 32 points.", "Between 0.5 and 5 eV, a small sphere of it in water absorbs with its most prominent peak at 2.68 eV, where its cross-section for each volume is 83 μm² per μm³ and ε is −3.4 + 2.5i for the polarisation that absorbs most. By 5 eV that cross-section has risen further, to 133. The sphere's plasmon needs ε₁ near −3.5 and a small ε₂.", "From 3.44 eV to 4.74 eV, ε₁ is negative for one polarisation and positive for another, and that is the widest of several such stretches. But to count as hyperbolic it has to be larger in size than ε₂ in both, and no such range is 0.05 eV wide. Within that stretch it comes nearest at 3.51 eV, where ε is −2.2 + 11i across c and 1.8 + 9.6i along c.", "The remaining notes are on the crystal's structure and ground state.", "The crystal lies 17 meV per atom above another structure of this formula, one from Alexandria in space group P2_1/m."]}, "run_times": {"this_property": ["r²SCAN single point with independent-particle optics (4 atoms, 700 k-points, 175-point k-mesh for the optics, 60 bands, k·p interpolation between the k-points): 38 s on 4 vCPUs (Intel Xeon)."]}}